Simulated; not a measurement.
{"formula": "MnP4O11", "space_group": "P2_1/c", "property": "band gap and magnetic moments under pressure", "method": {"name": "r²SCAN+U (U = 1.7 eV on Mn), from cells of slightly less and more volume with the shape and atoms relaxed, at 0 K", "program": "dft", "known_error": "In our tests of r²SCAN on nine mostly stiff crystals without moments, the gap's dE/d ln V was on average 1.0 eV from the measured one and its dE/dP 7 meV per GPa, though a soft crystal's error per GPa can be many times that, and those tests say nothing of a magnet's slopes."}, "notes": ["The remaining notes are on the crystal's structure and ground state.", "In our tests on oxides of divalent Mn or Ni, the gap in r²SCAN with a U was mostly too narrow, by up to 1.8 eV.", "r²SCAN+U can choose the wrong magnetic order, or give one to a crystal that really has none."], "caution": "Some of these results are doubtful; see the notes after them.", "structure": {"cell": {"a": 8.284, "b": 12.501, "c": 11.423, "beta": 131.36}, "sites": [["Mn", "4e", 0.0086, 0.469, 0.2368], ["P", "4e", 0.0006, 0.7113, 0.4001], ["P", "4e", 0.3445, 0.5035, 0.1598], ["P", "4e", 0.3508, 0.1517, 0.1007], ["P", "4e", 0.3504, 0.6672, 0.732], ["O", "4e", 0.0018, 0.6023, 0.3521], ["O", "4e", 0.0368, 0.1926, 0.6885], ["O", "4e", 0.1661, 0.2172, 0.0695], ["O", "4e", 0.2115, 0.5316, 0.1984], ["O", "4e", 0.2242, 0.7334, 0.578], ["O", "4e", 0.2209, 0.6047, 0.751], ["O", "4e", 0.2598, 0.0131, 0.5001], ["O", "4e", 0.2915, 0.0829, 0.9746], ["O", "4e", 0.4644, 0.0933, 0.26], ["O", "4e", 0.4849, 0.1017, 0.7643], ["O", "4e", 0.4873, 0.7435, 0.3625]], "relaxed_in": "r²SCAN+U (U = 1.7 eV on Mn)", "starting_structure": "a measured one from the Crystallography Open Database"}, "values": {"gap_slope_with_pressure_meV_per_GPa": null, "gap_slope_with_log_volume_eV": null, "least_direct_gap_slope_with_log_volume_eV": 3.1, "log_moment_slope_with_log_volume": 0.01, "hydrostatic_bulk_modulus_GPa": 33.4}, "ground_state": {"method": "r²SCAN+U", "program": "dft", "energy_above_hull_meV_per_atom": 0, "band_gap_eV": 4.53, "magnetic_order": "antiferromagnetic", "kind_of_order_is_decided_in_this_method": false}, "notes_on_the_results": {"notes": ["With 2% less and more volume (steps of 0.02 in ln V), and the shape and atoms relaxed, in the same magnetic order, the pressure changes by +0.69 and −0.64 GPa, which is a bulk modulus of 33.4 GPa. Each 1% of volume changes a by 0.57%, b by 0.29% and c by 0.46%, and the angles too.", "The r²SCAN+U gap changes by −55 meV when squeezed and by +65 meV when stretched. Those make no single slope. The squeezed side alone gives a dE/d ln V of 2.75 eV and the stretched side 3.26, and neither counts as a result.", "The least direct gap changes by −61 meV when squeezed and by +63 meV when stretched, so its dE/d ln V is 3.10 eV and its dE/dP is −92.8 meV per GPa.", "The integral of the spin density's size, which is 0.31 μB per atom, changes by −0.02% when squeezed and by +0.02% when stretched, so d ln m/d ln V is 0.01.", "The remaining notes are on the crystal's structure and ground state.", "The magnetic order is undecided, since the lowest states are too close to rank with confidence.", "The gap depends on the order: in r²SCAN+U and on the same k-points, another state, with a net moment of 2.5 μB per formula unit, has a gap that is 0.07 eV narrower."]}, "run_times": {"this_property": ["r²SCAN+U relaxation in a fixed cell, 7 runs (64 atoms, 48 k-points, spin-polarised): from 3.3 min (4 steps) to 6.6 min (7 steps) on 16 vCPUs (AMD EPYC), summing to 35 min.", "r²SCAN+U single point with band energies, 3 runs (64 atoms, 48 k-points, bands at 21 k-points, spin-polarised): 1.7 to 2.6 min each on 16 vCPUs (AMD EPYC), summing to 6.2 min.", "Together these used 11 vCPU-hours."]}}